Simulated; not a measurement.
{"formula": "LaPd6Cu6", "space_group": "Immm", "property": "relaxed structure and formation energy", "method": {"name": "r²SCAN", "program": "dft", "known_error": "On alloys and other crystals with few anions or none in our tests, it missed measured formation enthalpies by 0.05 eV per atom and volumes by 1.5% on average. Its competing phases and elements may have used any of our builds. Put on one zero, their energies agreed within 0.13 meV per atom in nine of ten, but about one magnetic run in fifty ended in another state."}, "notes": ["A learned potential took the relaxation's first steps, and DFT finished it. No distortion of lower symmetry was looked for, except any that an order of spins or orbitals brings, so the crystal may be unstable against one.", "The hull is built from a list of measured and predicted phases of these elements, in the same method. Most of those were relaxed by a learned potential and then loosely by DFT, which in a few left the potential's cell as it was.", "In our tests the cohesive energies of 22 transition metals missed by 0.4 eV per atom on average, and a compound carries its elements' errors in proportion.", "The states at the Fermi level are averaged over about 0.1 eV.", "A label such as Pd1 counts that element's sites, in the structure's order.", "The formation energy is relative to double hcp La, fcc Pd (ferromagnetic in r²SCAN, unlike the real metal; the moments lower that metal by about 10 meV per Pd atom) and fcc Cu.", "Our list of phases has no other structure of this formula, so none was compared."], "structure": {"cell": {"a": 4.982, "b": 8.616, "c": 8.84}, "sites": [["La", "2a", 0, 0, 0], ["Pd", "4g", 0, 0.3446, 0], ["Pd", "4h", 0, 0.3022, 0.5], ["Pd", "4i", 0, 0, 0.348], ["Cu", "4j", 0.5, 0, 0.239], ["Cu", "8k", 0.25, 0.25, 0.25]], "relaxed_in": "r²SCAN", "before_relaxation": {"source": "a calculated one from the Alexandria database", "space_group": "Immm", "cell": {"a": 5.039, "b": 8.704, "c": 8.944}, "sites": [["La", "2a", 0, 0, 0], ["Pd", "4g", 0, 0.344, 0], ["Pd", "4h", 0, 0.3037, 0.5], ["Pd", "4i", 0, 0, 0.3483], ["Cu", "4j", 0.5, 0, 0.2389], ["Cu", "8k", 0.25, 0.25, 0.25]]}}, "values": {"formation_energy_eV_per_atom": -0.335, "energy_above_hull_meV_per_atom": 0, "cohesive_energy_eV_per_atom": 4.33, "band_gap_eV": 0.0, "states_at_fermi_level_per_eV_per_atom": 0.3, "unenhanced_sommerfeld_coefficient_mJ_per_K2_per_mol_of_atoms": 0.7, "density_g_per_cm3": 10.14, "volume_Å3_per_atom": 14.59, "magnetic_order": "none", "dimensions_of_bonding": 3, "is_polar": false, "nearest_neighbours_Å": {"Cu–Cu": 2.49, "Pd–Cu": 2.58, "La–Pd": 2.97}, "neighbours": {"La": "8 Pd (2 at 2.97, 4 at 3.02 and 2 at 3.08 Å) and 12 Cu (4 at 3.27 and 8 at 3.33 Å)", "Pd1": "6 Cu (4 at 2.66 and 2 at 2.67 Å), 7 Pd (1 at 2.68, 2 at 2.79 and 4 at 3.13 Å) and 1 La at 2.97 Å", "Pd2": "6 Cu (4 at 2.58 and 2 at 2.71 Å), 4 Pd (2 at 2.79 and 2 at 2.93 Å) and 2 La at 3.02 Å", "Pd3": "6 Cu (4 at 2.63 and 2 at 2.67 Å), 7 Pd (1 at 2.69, 2 at 2.93 and 4 at 3.13 Å) and 1 La at 3.08 Å", "Cu1": "4 Cu at 2.49 Å, 6 Pd (4 at 2.67 and 2 at 2.71 Å) and 2 La at 3.27 Å [distorted icosahedron]", "Cu2": "4 Cu at 2.49 Å, 6 Pd (2 at 2.58, 2 at 2.63 and 2 at 2.66 Å) and 2 La at 3.33 Å [icosahedron]"}, "lowest_mixture_of_other_formulas": [{"formula": "LaPd4Cu", "space_group": "Cmmm", "share_of_atoms": 0.462, "formation_energy_eV_per_atom": -0.602, "structure_is_by_analogy": true}, {"formula": "PdCu3", "space_group": "P4/mmm", "share_of_atoms": 0.431, "formation_energy_eV_per_atom": -0.102, "structure_is_from": "the Materials Project"}, {"formula": "Pd3Cu4", "space_group": "R-3", "share_of_atoms": 0.108, "formation_energy_eV_per_atom": -0.121, "structure_is_from": "Alexandria"}], "energy_above_that_mixture_meV_per_atom": 0}, "notes_on_the_results": {"notes": ["The relaxed crystal is itself among the listed phases, one from Alexandria.", "No lower state came from starting with parallel spins."]}, "run_times": {"relaxation_and_ground_state": ["The learned potential PET-MAD, first guess at the structure, which DFT may not use (13 atoms): 14 s on 4 vCPUs (Intel Xeon).", "r²SCAN single point, 4 runs (13 atoms): from 10 s (45 k-points, spin-polarised) to 37 s (160 k-points, spin-polarised, light settings) on 4 vCPUs, summing to 82 s.", "r²SCAN single point (13 atoms, 500 k-points): 17 s on 16 vCPUs (Intel Xeon).", "r²SCAN relaxation (13 atoms, 256 k-points, 5 steps): 61 s on 4 vCPUs (Intel Xeon Platinum 8488C).", "r²SCAN single point with band energies (13 atoms, 256 k-points, bands at 228 k-points): 13 s on 16 vCPUs (AMD EPYC).", "Together these used 18 vCPU-minutes."]}}